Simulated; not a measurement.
{"step": "Al(CH3)3* + TaI5* → Al(CH3)3I* + TaI4*", "face": "Al₃Ta(110)", "about": "Part of a network of reactions for the thermal atomic layer deposition of Al3Ta on itself. The slab was cut from the crystal at rev-vdW-DF2's lattice (a = 3.846, c = 8.550 Å), and is 8.1 Å thick, with its lowest 57% of atoms held and Al outermost. In rev-vdW-DF2 it had the lowest surface energy of 23 endings of 9 low-index faces that aren't polar, each in its smallest cell, at chemical potentials midway between those of the film's equilibria with its two neighbouring solids. In rev-vdW-DF2's tests of this slab with Cl, CO and an adatom, a finer k-mesh than the energies' moved an energy of adsorption by up to 0.01 eV (0.7%), a wider cell (where the site was the same) by 0.01 eV (0.6%), and more held layers by 0.04 eV (2.3%), where the percentages are of those energies' mean size.", "method": "Plane-wave PAW DFT in our DFT code. rev-vdW-DF2 made the structures and vibrations, from starts that learned potentials proposed, and r²SCAN+rVV10, optB88-vdW and RPBE are single points on those structures. optB88-vdW is close kin to rev-vdW-DF2, so their agreement shows little, and RPBE has no dispersion, so it binds large fragments too weakly. A star marks what is adsorbed. Each fragment is alone in its cell on a clean face, where a film that grows is crowded and rough. Energies are electronic, with no zero-point energy unless they say so. The slab is Al88Ta24, with its lowest 64 atoms held, in a cell of 1.86 nm² by 27.5 Å, with a dipole correction. Its k-mesh is 2×2 shifted for structures and 3×3 shifted for energies, which are extrapolated from a Gaussian smearing of 0.2 eV. Each energy had a search for lower electronic states. rev-vdW-DF2's also tested for a magnet, and the other methods have spin only where it found one. Wavenumbers are with the slab held still, so by the reduced mass the stretch of a bond to one of its atoms is too low, by up to about half where that atom is much the lighter. Reactants and products are each at their lowest found, and apart, from runs that aren't among those timed here. For a metal complex that any cycle doses, a whole silane, H2, O2, O3 and N2O, that is only among the forms in which it lands from the gas. Atoms count as bonded within 1.22 times the sum of their covalent radii plus 0.1 Å, and hollows of different stacking aren't told apart.", "search": "The learned potential PET-MAD began 36 scans and 80 guesses with the bonds half made, and refined the lowest, which it also tried at 24 other places. Another learned potential climbed from 32 copies of the lowest tops. DFT tried 2 of the lowest paths, and a lower one may exist. Moves between sites and conformers are taken to be faster than the step. One calculator jumped between all these structures, which is the likely cause of any warning on its trajectory's energy.", "known_errors": ["Against 15 barriers of small molecules on Ru, Rh, Ir and NiAl, derived from measurements (three are those of functionals that match molecular beams, one of them RPBE), the mean absolute error was 0.41 eV (46% of the mean size) in rev-vdW-DF2, 0.50 (55%) in r²SCAN+rVV10, 0.35 (39%) in optB88-vdW and 0.16 (18%) in RPBE. On average rev-vdW-DF2 put the 7 from the gas 0.56 eV (77%) too low, the 5 splittings on the surface 0.29 eV (31%) too low and the 3 recombinations 0.28 eV (22%) too high. In rev-vdW-DF2, 29 differences between them of over 0.2 eV (0.87 on average) were 58% off, and 86% had the right sign. So rev-vdW-DF2 missed our pass mark (0.2 eV and 25%, with differences under 50% off and 85% right in sign). RPBE met it. Trends between faces are barely tested. No measured case had a halogen, a precursor or a large ligand, or was on Mo or a silicide.", "In all 26 whole reactions that were checked against tabulated enthalpies (of metal halides, carbonyls and RuO₄), all four methods put the way from the gaseous precursor to the film too far uphill, by a mean 1.6 to 1.9 eV a molecule (47% to 57% of the mean size). Their spread doesn't show this error, and how it's shared among the steps is unknown.", "A random 162 steps were searched again on PET-MAD alone, about three times as hard and from another seed. In rev-vdW-DF2 its top was over 0.1 eV lower (about 14% of a typical barrier) in 24, and that much higher in 11. Only 10 of the lower ones were converged saddles that lead to the products, and those were at most 0.5 eV lower.", "As a test of the program alone, VASP made r²SCAN+rVV10 single points on the same structures for 1099 steps of smaller fragments without spin. Its barriers differed from our DFT code's by a mean 0.004 eV (0.6% of their mean size), and by at most 0.03."], "outcome": "On the lowest proposed path DFT couldn't converge this step's saddle, so the barrier is only an estimate, which may be too high or too low. The top is no stationary point: DFT relaxed it with its reacting coordinates held where PET-MAD's path was highest, and with springs on any other bond within the adsorbate that was about to part. ", "reaction_energy_eV": {"rev-vdW-DF2": -0.85, "r²SCAN+rVV10": -0.55, "optB88-vdW": -0.95, "RPBE": -1.06, "range": "0.51 eV, 60% of their mean size (0.40 eV without RPBE)", "signs": "agree"}, "in_rev-vdW-DF2": {"apart": {"Al(CH3)3*": "Al to 2 Al and 1 Ta; C to 1 Al (×2)", "TaI5*": "Ta to 3 Al and 1 Ta; I to 2 Al (×2); I to 1 Al (×2)", "Al(CH3)3I*": "I to 1 Al", "TaI4*": "Ta to 4 Al and 1 Ta; I to 2 Al (×2); I to 1 Al (×2)"}, "at_the_top": {"bonds_to_the_slab_Å": {"Al1–Al(s)": [2.65, 2.69], "Al1–Ta(s)": [2.87], "C2–Al(s)": [2.14], "C6–Al(s)": [2.09], "Ta14–Ta(s)": [2.85], "Ta14–Al(s)": [2.96, 2.98, 2.98, 3.08], "I15–Al(s)": [3.19], "I16–Al(s)": [2.75, 3.24], "I18–Al(s)": [2.93, 3.06], "I19–Al(s)": [2.77, 3.07]}, "own_bonds_Å": {"Al1–C2": 2.33, "Al1–C6": 2.42, "Al1–C10": 1.98, "Ta14–I15": 2.89, "Ta14–I16": 2.95, "Ta14–I17": 2.84, "Al1–I18": 3.15, "Ta14–I19": 3.19}, "bader_charge_e": -2.84, "bader_charges_e": {"Al1": 1.44, "C2": -0.84, "C6": -0.82, "C10": -0.71, "Ta14": 0.75, "I15": -0.5, "I16": -0.57, "I17": -0.46, "I18": -0.59, "I19": -0.6}, "work_function_eV": {"clean": 4.01, "with_it": 4.67}, "d_band_centre_of_the_bonded_atoms_when_clean_eV": 0.47, "largest_move_of_a_slab_atom_Å": 0.19, "wavenumbers_cm-1": "48i 19 26 31 34 47 54 58 63 65 74 79 88 93 98 102 114 119 121 124 138 146 147 180 202 215 233 271 294 358 378 401 566 600 612 632 654 663 698 1184 1198 1216 1366 1383 1389 1392 1399 1413 2898 2905 2908 2957 2969 2978 2997 3005 3008", "structure_Å": "Al1 0.00 0.00 1.63; C2 2.14 0.63 2.30; H3 1.54 0.38 3.19; H4 3.05 0.03 2.44; H5 2.39 1.70 2.40; C6 -0.34 2.32 2.22; H7 0.21 3.28 2.29; H8 -1.40 2.54 2.38; H9 -0.01 1.77 3.11; C10 -1.20 -0.51 3.11; H11 -2.10 0.13 3.08; H12 -0.73 -0.37 4.10; H13 -1.52 -1.56 3.05; Ta14 -0.92 -5.41 1.67; I15 1.53 -6.70 2.50; I16 -2.19 -7.90 2.62; I17 -1.01 -4.73 4.42; I18 1.46 -2.68 2.40; I19 -3.83 -4.34 2.39; Ta(s) -0.32 -0.34 -1.20; Al(s) -0.10 2.24 0.14; Al(s) 2.16 0.48 0.16; Ta(s) -0.83 -5.39 -1.18; Al(s) -0.64 -2.86 0.17; Al(s) -1.05 -7.96 0.12; Al(s) 1.61 -4.56 0.14; Al(s) -3.25 -6.24 0.05; Al(s) -5.36 -4.50 0.09"}}, "notes": ["Whatever has over nine atoms other than H is in a wider cell than the rest. Each energy is taken against its own cell's clean slab.", "Past the top further bonds part, to give Al(CH3)I* + TaI4* + 2 CH3*, so the path doesn't end at the equation's products, and any backward rate follows only from detailed balance."], "run_times": ["a search for a fragment's poses with the learned potential PET-MAD (125 atoms): 1,292 s on 16 vCPUs (AMD EPYC).", "a search for a step's saddles with the learned potential PET-MAD (131 atoms): 7,204 s on 16 vCPUs (Intel Xeon).", "rev-vdW-DF2 search for a saddle and its ends in our DFT code, with the learned potential PET-MAD choosing the steps, 2 runs (131 atoms): 1,622 to 11,896 s each on 16 vCPUs (AMD EPYC, Intel Xeon).", "rev-vdW-DF2 relaxation of a slab in our DFT code (112 atoms): 74 s on 16 vCPUs (AMD EPYC).", "rev-vdW-DF2 single point on a slab in our DFT code, with a search for lower electronic states, 2 runs (112 atoms): 42 to 577 s each on 16 vCPUs (AMD EPYC).", "r²SCAN+rVV10 single point on a slab in our DFT code, with a search for lower electronic states, 2 runs (112 to 131 atoms): 257 to 646 s each on 16 vCPUs (AMD EPYC, Intel Xeon).", "optB88-vdW single point on a slab in our DFT code, with a search for lower electronic states, 2 runs (112 to 131 atoms): 93 to 103 s each on 16 vCPUs (AMD EPYC).", "RPBE single point on a slab in our DFT code, with a search for lower electronic states, 2 runs (112 to 131 atoms): 89 to 268 s each on 16 vCPUs (Intel Xeon).", "searches for saddles and their ends with a learned potential, and not DFT (131 atoms): 34 s on one shared H100.", "rev-vdW-DF2 single point on a slab in our DFT code, with a search for lower electronic states (131 atoms): 364 s on 32 vCPUs (AMD EPYC).", "rev-vdW-DF2 force constants of an adsorbate by finite differences in our DFT code, 4 runs (131 atoms): 1,047 to 2,163 s each on 16 vCPUs (AMD EPYC, Intel Xeon)."]}